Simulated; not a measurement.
{"property": "hyperfine couplings of a paramagnetic defect, as ESR and ENDOR would see them", "host": "wurtzite GaN", "formula": "GaN", "defect": "Fe on a site of Ga next to Ge on a site of Ga", "symbol": "Fe_Ga–Ge_Ga", "charge": 1, "spin_S": "5/2", "method": "Every coupling is calculated by DFT, and not measured, in the plane-wave PAW program VASP 6.6.1 (a patched build), with the tensors as in Szász, Hornos, Marsman and Gali (Phys. Rev. B 88, 075202). Each is under its method's name: the screened hybrid HSE06; DD-PBE0, an unscreened hybrid with a share of 1/ε∞ = 0.184 of exact exchange (with ε∞ from r²SCAN in our DFT code); the meta-GGA r²SCAN; or the GGA PBEsol. With less exact exchange a trapped carrier tends to spread further. The cell has 156 sites, on r²SCAN's lattice from our DFT code, with the Γ point alone, a cutoff of 405 eV and the PAW files Fe_pv, Ga_d_GW, Ge_d_GW and N. The starting structure and the spin came from an earlier search over sites, shapes and spins, in r²SCAN and HSE06 in our DFT code. HSE06 relaxed it at that spin, aiming at forces under 0.05 eV/Å. Each method was then made self-consistent at that one structure and spin, from HSE06's orbitals. To show the one k-point's error, which is probably smaller in the hybrids, PBEsol was also run on a 2×2×2 Monkhorst–Pack mesh. The contact term includes VASP's perturbative term for the core's polarisation at Fe and N, which VASP finds with a GGA's potential in every method. It leaves out the frozen core's polarisation at Ga and Ge. No zero-field splitting is given, since this method can't give one for spins on heavier atoms or on separate anions. The calculation is scalar-relativistic, with no spin–orbit coupling, and so has no g shift and no orbital term. It has no vibrations either. Nuclear spins, moments and abundances are from EasySpin's table, after Stone (IAEA INDC(NDS)-0658 and 0650).", "lab_check": "For transition-metal guests' own nuclei, the method missed its check against 28 measured couplings: HSE06's median error in a coupling's size was 39%, with 8 within 30%. DD-PBE0's was 39%, r²SCAN's 51% and PBEsol's 48%. Even the 16 d³ and d⁵ ions of V to Fe, which have little orbital moment, were all too small in size in HSE06, by 30 to 57%. The 5 d⁷ and d⁸ ions of Co, Ni and Cu, whose orbital term is left out, were all too large, by 15 to 216%. For nuclei other than transition-metal guests' own, the method passed its check against 73 measured couplings of 45 centres: HSE06's median error in a coupling's size was 7%, with 65 within 30%. DD-PBE0's was 7%, r²SCAN's 10% and PBEsol's 19%. HSE06's median error in 16 measured quadrupole couplings' sizes was 8%, and 58 of 71 centres had the point group of their source's model. Signs weren't checked, and many of the measured values were read from abstracts or from others' tables. Another 8 measured centres have no finished calculation.", "known_error": "In tests in HSE06 on a few centres, the largest coupling of the atom with the most spin changed by up to 7% in a cell twice as large (5 centres, in SiC, AlN, Si₃N₄ and HfO₂), by up to 3% with a higher cutoff and finer grids (9 centres), and by under 1% when relaxed further (10). In the first two of those tests, weaker couplings changed by up to 11% and 6%. All of those were at the Γ point. For five more centres in smaller cells of InGaZnO₄, In₂O₃ and ZnO, three of them at a mean-value point, the higher cutoff and finer grids changed none by over 4%. In narrower gaps the spin reaches further, and the errors are larger: for Se⁺ in Si, in PBEsol, 512 sites on a mesh changed the nearest Si's coupling by about 20%, and a weaker one by over a factor of two. Each PAW file was tested on a few small radicals or free ions, against all-electron X2C in PySCF in the same functional, with the coupling's operator by our own code. Each isotope below has VASP's error in a for the worst test with s-like spin, and for the worst with pure p or d spin, whose a comes from polarisation alone, where there was such a test. Those errors are percentages of the all-electron HSE06 value, and a positive one lies on the side away from zero. With p or d spin, much of r²SCAN's and PBEsol's difference from HSE06 in a is this error in the core's treatment, so b and the atoms' spins compare the functionals more fairly. The field gradients weren't tested in that way. Quadrupole couplings of B, Zn, Ga, Ge and In may be somewhat off. Searching 61 defects again, with three times the random moves, found a lower state at 7 of their 183 stable charges (4%).", "definitions": "Couplings are for H = S·A·I, with the state's whole spin S, and include the sign of the isotope's magnetic moment. The isotropic part a is the contact term. The axial part b is half of the dipolar principal value of largest size, so an axial tensor has a + 2b along its axis and a − b across it. At g = 2, 28.0 MHz splits a line by 1 mT. Vzz is the electric field gradient's principal value of largest size, and η is |Vxx − Vyy|/|Vzz|. In the methods other than HSE06, b and Vzz are from the principal values whose axes lie nearest to HSE06's. An atom's spin is the net spin, in electrons, of all the space that is nearer to it than to any other atom, so a vacancy's is shared among its neighbours. The parts by angular momentum are those within its PAW sphere, which misses much of a diffuse orbital and can take in some of a neighbour's. Places are in Å from the defect's middle. They and the axes are in the Cartesian frame of the primitive cell below. A small v is a vacancy.", "notes": ["Spin lies in the d shell of Fe. Except in high-spin d⁵ and octahedral d³, the missing orbital term can change its couplings by up to a factor of three, or even their sign."], "structure_in_HSE06": {"in_words": "One Fe lies on a 4-fold site of Ga, with 4 N at 1.95 to 2.01 Å. One Ge lies on a 4-fold site of Ga, with 4 N at 1.88 Å. Those two atoms are 3.20 Å apart.", "atoms_as_element_x_y_z_spin": ["Fe 0.00 -0.93 1.30 4.14", "Ge 0.00 0.93 -1.30 0.01", "N 1.54 1.81 -1.91 0.00", "N -1.54 1.81 -1.91 0.00", "N 0.00 0.95 0.58 0.13", "N 0.00 -0.85 -1.91 0.00", "N -1.60 -1.84 0.66 0.17", "N 1.61 -1.84 0.66 0.17", "N 0.00 -0.91 3.25 0.17"]}, "spin_on_all_atoms_by_element": {"HSE06": {"Fe": 4.14, "Ga": 0.1, "Ge": 0.01, "N": 0.76}, "DD-PBE0": {"Fe": 4.07, "Ga": 0.11, "Ge": 0.01, "N": 0.81}, "r²SCAN": {"Fe": 4.0, "Ga": 0.12, "Ge": 0.01, "N": 0.88}, "PBEsol": {"Fe": 3.83, "Ga": 0.17, "Ge": 0.01, "N": 0.99}, "PBEsol on the mesh": {"Fe": 3.83, "Ga": 0.17, "Ge": 0.01, "N": 0.98}}, "isotopes": {"⁵⁷Fe": {"I": "1/2", "γ/2π_MHz/T": 1.379, "natural_abundance_percent": 2.119, "tests_on_radicals": {"with pure d spin": {"all_electron_a_in_HSE06_MHz": -40.0, "VASP's_error_percent": {"HSE06": -3, "r²SCAN": 23, "PBEsol": 2}}}}, "⁷³Ge": {"I": "9/2", "γ/2π_MHz/T": -1.49, "Q_barn": -0.19, "natural_abundance_percent": 7.73, "tests_on_radicals": {"with s-like spin": {"all_electron_a_in_HSE06_MHz": -209, "VASP's_error_percent": {"HSE06": -3, "r²SCAN": -4, "PBEsol": 0}}, "with pure p spin": {"all_electron_a_in_HSE06_MHz": -60.2, "VASP's_error_percent": {"HSE06": -12, "r²SCAN": -18, "PBEsol": 1}}, "VASP's_error_in_b_in_HSE06_percent": -1}}, "⁶⁹Ga": {"I": "3/2", "γ/2π_MHz/T": 10.248, "Q_barn": 0.171, "natural_abundance_percent": 60.108, "tests_on_radicals": {"with s-like spin": {"all_electron_a_in_HSE06_MHz": 1783, "VASP's_error_percent": {"HSE06": -1, "r²SCAN": -3, "PBEsol": 0}}, "with pure p spin": {"all_electron_a_in_HSE06_MHz": -310, "VASP's_error_percent": {"HSE06": 22, "r²SCAN": 31, "PBEsol": 5}}, "VASP's_error_in_b_in_HSE06_percent": -2}}, "¹⁴N": {"I": "1", "γ/2π_MHz/T": 3.078, "Q_barn": 0.02044, "natural_abundance_percent": 99.632, "tests_on_radicals": {"with s-like spin": {"all_electron_a_in_HSE06_MHz": 127, "VASP's_error_percent": {"HSE06": 2, "r²SCAN": 13, "PBEsol": 5}}, "with pure p spin": {"all_electron_a_in_HSE06_MHz": 26.2, "VASP's_error_percent": {"HSE06": 6, "r²SCAN": 67, "PBEsol": 22}}, "VASP's_error_in_b_in_HSE06_percent": 3}}}, "about_the_shells": "No symmetry was imposed on the runs. The approximate point group has those of the crystal's operations that keep the nearby atoms within 0.07 Å (0.2 Å in a flexible network, if its bonds match), and the main spins and their couplings within 15%, in HSE06 or on a mesh if one was run. Spins and tensors are averaged over it, since the supercell and its k-point often have less symmetry than the defect. Where they split like nuclei by more than that, the group found is too low. A shell is the nuclei of one element that lie about as far from the defect's middle and whose principal values match within about 5% of the largest, by symmetry or by chance. Its values are their mean, and its place, neighbours and axis are those of one of them. Only the defect's own atoms, those with the most spin and the most strongly coupled are given, and none that lies nearly as close to the defect's image in the next cell. The values are for one frozen structure, whose spin can be gathered on fewer atoms than ESR finds. A real centre that hops or tunnels between like distortions shows their average, and one on another of the host's sites may differ.", "approximate_point_group": "Cs", "shells": [{"nucleus": "⁵⁷Fe", "count": 1, "role": "the defect's own and the one with the most spin in HSE06", "place_Å": "0.00 -0.93 1.30", "neighbours": "4 N at 1.95 to 2.01 Å", "spin_on_each_atom": {"HSE06": 4.139, "DD-PBE0": 4.071, "r²SCAN": 3.996, "PBEsol": 3.831, "PBEsol on the mesh": 3.832}, "spin_in_its_sphere_in_HSE06": {"s": 0.018, "p": 0.091, "d": 3.937}, "isotropic_a_MHz": {"HSE06": -15.3, "DD-PBE0": -14.4, "r²SCAN": -10.8, "PBEsol": -11.1, "PBEsol on the mesh": -11.1}, "core's_part_of_a_in_HSE06_MHz": -27.4, "axial_b_MHz": {"HSE06": 0.08, "DD-PBE0": 0.08, "r²SCAN": 0.08, "PBEsol": 0.08, "PBEsol on the mesh": 0.07}, "principal_values_in_HSE06_MHz": [-15.4, -15.3, -15.1], "axis_of_b_in_HSE06": "0.00 0.44 0.90"}, {"nucleus": "⁷³Ge", "count": 1, "role": "the defect's own", "place_Å": "0.00 0.93 -1.30", "from_the_nearest_atom_with_the_most_spin_Å": 3.2, "neighbours": "4 N at 1.88 Å", "spin_on_each_atom": {"HSE06": 0.008, "DD-PBE0": 0.009, "r²SCAN": 0.009, "PBEsol": 0.012, "PBEsol on the mesh": 0.012}, "spin_in_its_sphere_in_HSE06": {"s": 0.001, "p": 0.004, "d": 0.002}, "isotropic_a_MHz": {"HSE06": -0.96, "DD-PBE0": -1.09, "r²SCAN": -1.25, "PBEsol": -1.64, "PBEsol on the mesh": -1.77}, "axial_b_MHz": {"HSE06": -0.14, "DD-PBE0": -0.14, "r²SCAN": -0.14, "PBEsol": -0.15, "PBEsol on the mesh": -0.15}, "principal_values_in_HSE06_MHz": [-1.24, -0.89, -0.76], "axis_of_b_in_HSE06": "0.00 -0.13 0.99", "quadrupole_coupling_eQVzz/h_MHz": {"HSE06": -2.35, "DD-PBE0": -2.36, "r²SCAN": -2.44, "PBEsol": -2.45, "PBEsol on the mesh": -2.43}, "η_in_HSE06": 0.52}, {"nucleus": "⁶⁹Ga", "count": 2, "place_Å": "1.61 -1.84 -1.29", "from_the_nearest_atom_with_the_most_spin_Å": 3.18, "neighbours": "4 N at 1.93 to 1.99 Å", "spin_on_each_atom": {"HSE06": 0.009, "DD-PBE0": 0.01, "r²SCAN": 0.011, "PBEsol": 0.014, "PBEsol on the mesh": 0.014}, "spin_in_its_sphere_in_HSE06": {"s": 0.002, "p": 0.005, "d": 0.004}, "isotropic_a_MHz": {"HSE06": 6.86, "DD-PBE0": 7.63, "r²SCAN": 8.13, "PBEsol": 11.1, "PBEsol on the mesh": 11.1}, "axial_b_MHz": {"HSE06": 1.05, "DD-PBE0": 1.11, "r²SCAN": 1.11, "PBEsol": 1.3, "PBEsol on the mesh": 1.3}, "principal_values_in_HSE06_MHz": [8.95, 6.2, 5.43], "axis_of_b_in_HSE06": "-0.10 0.06 0.99", "quadrupole_coupling_eQVzz/h_MHz": {"HSE06": 12.8, "DD-PBE0": 12.6, "r²SCAN": 12.1, "PBEsol": 11.6, "PBEsol on the mesh": 11.6}, "η_in_HSE06": 0.42}, {"nucleus": "⁶⁹Ga", "count": 2, "place_Å": "3.19 -0.92 1.31", "from_the_nearest_atom_with_the_most_spin_Å": 3.19, "neighbours": "4 N at 1.94 to 1.95 Å", "spin_on_each_atom": {"HSE06": 0.009, "DD-PBE0": 0.011, "r²SCAN": 0.011, "PBEsol": 0.015, "PBEsol on the mesh": 0.015}, "spin_in_its_sphere_in_HSE06": {"s": 0.002, "p": 0.005, "d": 0.004}, "isotropic_a_MHz": {"HSE06": 6.3, "DD-PBE0": 7.0, "r²SCAN": 7.33, "PBEsol": 10.0, "PBEsol on the mesh": 10.6}, "axial_b_MHz": {"HSE06": 1.01, "DD-PBE0": 1.08, "r²SCAN": 1.08, "PBEsol": 1.29, "PBEsol on the mesh": 1.27}, "principal_values_in_HSE06_MHz": [8.32, 5.67, 4.89], "axis_of_b_in_HSE06": "0.87 0.40 0.29", "quadrupole_coupling_eQVzz/h_MHz": {"HSE06": -2.71, "DD-PBE0": -2.73, "r²SCAN": -2.7, "PBEsol": -2.83, "PBEsol on the mesh": -2.84}, "η_in_HSE06": 0.82}, {"nucleus": "⁶⁹Ga", "count": 1, "place_Å": "0.00 0.92 3.90", "from_the_nearest_atom_with_the_most_spin_Å": 3.19, "neighbours": "4 N at 1.95 Å", "spin_on_each_atom": {"HSE06": 0.01, "DD-PBE0": 0.011, "r²SCAN": 0.012, "PBEsol": 0.015, "PBEsol on the mesh": 0.016}, "spin_in_its_sphere_in_HSE06": {"s": 0.002, "p": 0.006, "d": 0.004}, "isotropic_a_MHz": {"HSE06": 5.27, "DD-PBE0": 5.87, "r²SCAN": 6.31, "PBEsol": 8.58, "PBEsol on the mesh": 9.24}, "axial_b_MHz": {"HSE06": 1.14, "DD-PBE0": 1.22, "r²SCAN": 1.25, "PBEsol": 1.49, "PBEsol on the mesh": 1.48}, "principal_values_in_HSE06_MHz": [7.55, 4.49, 3.77], "axis_of_b_in_HSE06": "0.00 0.92 0.38", "quadrupole_coupling_eQVzz/h_MHz": {"HSE06": 2.42, "DD-PBE0": 2.58, "r²SCAN": 2.66, "PBEsol": 3.17, "PBEsol on the mesh": 3.17}, "η_in_HSE06": 0.43}, {"nucleus": "⁶⁹Ga", "count": 2, "place_Å": "1.59 -3.68 1.30", "from_the_nearest_atom_with_the_most_spin_Å": 3.18, "neighbours": "4 N at 1.94 to 1.95 Å", "spin_on_each_atom": {"HSE06": 0.009, "DD-PBE0": 0.01, "r²SCAN": 0.01, "PBEsol": 0.014, "PBEsol on the mesh": 0.015}, "spin_in_its_sphere_in_HSE06": {"s": 0.002, "p": 0.004, "d": 0.004}, "isotropic_a_MHz": {"HSE06": 5.41, "DD-PBE0": 6.03, "r²SCAN": 6.17, "PBEsol": 8.66, "PBEsol on the mesh": 9.95}, "axial_b_MHz": {"HSE06": 0.98, "DD-PBE0": 1.05, "r²SCAN": 1.06, "PBEsol": 1.28, "PBEsol on the mesh": 1.26}, "principal_values_in_HSE06_MHz": [7.38, 4.82, 4.03], "axis_of_b_in_HSE06": "-0.10 0.95 -0.28", "quadrupole_coupling_eQVzz/h_MHz": {"HSE06": 3.57, "DD-PBE0": 3.67, "r²SCAN": 3.66, "PBEsol": 4.05, "PBEsol on the mesh": 3.96}, "η_in_HSE06": 0.97}, {"nucleus": "¹⁴N", "count": 2, "place_Å": "1.61 -1.84 0.66", "from_the_nearest_atom_with_the_most_spin_Å": 1.95, "neighbours": "3 Ga at 1.94 to 1.95 Å and 1 Fe at 1.95 Å", "spin_on_each_atom": {"HSE06": 0.173, "DD-PBE0": 0.183, "r²SCAN": 0.195, "PBEsol": 0.21, "PBEsol on the mesh": 0.209}, "spin_in_its_sphere_in_HSE06": {"s": 0.009, "p": 0.107}, "isotropic_a_MHz": {"HSE06": 4.83, "DD-PBE0": 4.69, "r²SCAN": 6.11, "PBEsol": 4.12, "PBEsol on the mesh": 4.17}, "core's_part_of_a_in_HSE06_MHz": -1.63, "axial_b_MHz": {"HSE06": 1.02, "DD-PBE0": 1.04, "r²SCAN": 1.06, "PBEsol": 0.99, "PBEsol on the mesh": 1.0}, "principal_values_in_HSE06_MHz": [6.88, 3.91, 3.72], "axis_of_b_in_HSE06": "0.83 -0.45 -0.33", "quadrupole_coupling_eQVzz/h_MHz": {"HSE06": -0.77, "DD-PBE0": -0.75, "r²SCAN": -0.74, "PBEsol": -0.73, "PBEsol on the mesh": -0.73}, "η_in_HSE06": 0.17}, {"nucleus": "¹⁴N", "count": 1, "place_Å": "0.00 0.95 0.58", "from_the_nearest_atom_with_the_most_spin_Å": 2.01, "neighbours": "1 Ge at 1.88 Å, 2 Ga at 1.98 Å and 1 Fe at 2.01 Å", "spin_on_each_atom": {"HSE06": 0.134, "DD-PBE0": 0.142, "r²SCAN": 0.153, "PBEsol": 0.165, "PBEsol on the mesh": 0.163}, "spin_in_its_sphere_in_HSE06": {"s": 0.009, "p": 0.079}, "isotropic_a_MHz": {"HSE06": 4.78, "DD-PBE0": 4.71, "r²SCAN": 5.92, "PBEsol": 4.27, "PBEsol on the mesh": 4.39}, "core's_part_of_a_in_HSE06_MHz": -1.2, "axial_b_MHz": {"HSE06": 1.0, "DD-PBE0": 1.02, "r²SCAN": 1.06, "PBEsol": 1.02, "PBEsol on the mesh": 1.01}, "principal_values_in_HSE06_MHz": [6.77, 4.04, 3.53], "axis_of_b_in_HSE06": "0.00 0.96 -0.29", "quadrupole_coupling_eQVzz/h_MHz": {"HSE06": 1.48, "DD-PBE0": 1.45, "r²SCAN": 1.44, "PBEsol": 1.34, "PBEsol on the mesh": 1.33}, "η_in_HSE06": 0.69}], "agreement_between_methods": {"about": "Each is against HSE06. The overlap is 1 − Σ|s − s′|/Σ(|s| + |s′|) over all atoms, and is 1 where their spins are the same. The counts and the mean are over the shells above that have a principal value of 5 MHz or more in HSE06, and the mean is of the changes' sizes, in the principal value whose axis lies nearest to that of HSE06's largest.", "DD-PBE0": {"overlap_of_the_atoms'_spins": 0.99, "shells_with_the_same_sign_of_a": "7 of 7", "same_strongest_shell": true, "mean_change_in_the_largest_principal_value_percent": 7}, "r²SCAN": {"overlap_of_the_atoms'_spins": 0.97, "shells_with_the_same_sign_of_a": "7 of 7", "same_strongest_shell": true, "mean_change_in_the_largest_principal_value_percent": 18}, "PBEsol": {"overlap_of_the_atoms'_spins": 0.94, "shells_with_the_same_sign_of_a": "7 of 7", "same_strongest_shell": false, "mean_change_in_the_largest_principal_value_percent": 36}}, "host_crystal": {"space_group": "P6_3mc", "primitive_cell_Å": ["3.1839 0.0000 0.0000", "-1.5920 2.7574 0.0000", "0.0000 0.0000 5.1846"], "supercell_matrix": [[3, -1, 1], [-2, -3, 2], [1, -2, -2]], "nearest_image_Å": 12.6}, "run_times": ["a rough start in PBEsol or PBEsol+U, an HSE06 relaxation, and the couplings in HSE06 and then in the three other methods, and in PBEsol on a mesh, in VASP (156 atoms): 9,180 s on 32 vCPUs (AMD EPYC)."]}